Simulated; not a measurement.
{"formula": "ZrTiBi", "space_group": "I4/mmm", "property": "surface energy and work function", "of": {"face": "(1 0 1)", "termination": "half a plane of Ti, with Bi at 0.53 Å beneath it as cut"}, "method": {"name": "r²SCAN on a slab", "program": "dft"}, "notes": ["The cut leaves half of one plane on each side, and a face that ends in a whole plane can have very different values.", "The slab is bare and stoichiometric. A learned potential (PET-OMat) chose its cut and starting positions, from which r²SCAN relaxed it, with its middle held.", "The values leave out spin–orbit coupling."], "caution": "Some of these results are doubtful; see the notes after them.", "values": {"surface_energy_J_per_m2": null, "work_function_eV": null}, "structure": {"cell": {"a": 4.101, "c": 15.692}, "sites": [["Zr", "4e", 0, 0, 0.1757], ["Ti", "4c", 0, 0.5, 0], ["Bi", "4e", 0, 0, 0.367]], "relaxed_in": "r²SCAN", "starting_structure": "a calculated one from the Open Quantum Materials Database", "slab": {"atoms": 36, "thickness_A": 11.9, "surface_cell": {"a": 8.2, "b": 8.36, "gamma": 104.1}}}, "ground_state": {"method": "r²SCAN", "program": "dft", "energy_above_hull_meV_per_atom": 9, "magnetic_order": "antiferromagnetic"}, "notes_on_the_results": {"notes": ["The slab, or the cell that it's set against, may not have kept the crystal's state of spins and orbitals. So its figures are unreliable, and none is given as a value.", "The cut breaks 12.0 Ti–Bi (2.93 Å), 12.0 Zr–Bi (2.96 to 2.99 Å), 6.0 Ti–Ti (2.89 to 2.91 Å), 6.0 Zr–Ti (3.44 Å) and 6.0 Zr–Zr (3.71 to 3.73 Å) bonds per nm², for the two new faces together.", "The remaining notes are on the crystal's structure and ground state.", "Only some starts reach its moments, and DFT often gives such a metal moments that the real one lacks, so this one's may not be real.", "In its magnetic order, a distortion strains the crystal by up to 0.4%, which is averaged out in the structure that is given."], "on_the_method": {"known_error": "None applies, since it gives no value."}}, "run_times": {"this_property": ["The learned potential PET-OMat, first guess at the structure, which DFT may not use (12 atoms): 8 s on 4 vCPUs (AMD EPYC).", "The learned potential PET-OMat, screening and relaxations of candidate slabs, 3 runs (at most 96 atoms): from 40 s (1 face) to 3.9 min (12 faces) on 16 vCPUs, summing to 7.0 min.", "r²SCAN relaxation in a fixed cell, 7 runs (spin-polarised, cell with vacuum): from 1.8 min (24 atoms, 49 k-points, 6 steps) to 36 min (36 atoms, 25 k-points, 10 steps) on 16 vCPUs (Intel Xeon), summing to 88 min.", "r²SCAN single point, 9 runs (spin-polarised): from 43 s (12 atoms, 1,200 k-points) to 16 min (36 atoms, 49 k-points, cell with vacuum) on 16 vCPUs, summing to 52 min.", "Together these used 39 vCPU-hours.", "These runs were for 6 cuts of its faces together."]}}